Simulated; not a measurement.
{"formula": "MnIr2Ga8", "space_group": "C2/m", "property": "Mössbauer parameters", "of": {"nucleus": "193Ir"}, "method": {"name": "r²SCAN", "program": "dft", "known_error": "These runs use the DFT code's usual PAW data, as the ground state did."}, "notes": ["The hyperfine field rests on the calculated magnetic order, leaves out its orbital and dipolar parts, which can be as large, and isn't given as a value. It has hardly been tested at this nucleus, and may be several times off.", "Spin–orbit coupling is left out, which can move the gradients at and beside Ir. In our tests it moved some heavy elements' by next to nothing, and Bi's in Bi₂Se₃ by over half.", "The gradients are those of the magnetic state, whose order, uneven filling of the orbitals or slight distortion can give a site a gradient or an asymmetry that the structure's symmetry forbids.", "The remaining notes are on the crystal's structure and ground state.", "r²SCAN can give a metal moments that are too large, or that the real one lacks, and can choose the wrong order."], "values": {"sites": {"Ir": {"isomer_shift_mm_per_s": 0.11, "quadrupole_splitting_mm_per_s": 2.13, "Vzz_1e21_V_per_m2": 12.9, "asymmetry": 0.66, "Vzz_axis": "at 90° to its shortest bond (to Ga)", "contact_hyperfine_field_T": null}}}, "structure": {"cell": {"a": 10.662, "b": 8.641, "c": 4.584, "beta": 112.15}, "sites": [["Mn", "2a", 0, 0, 0], ["Ir", "4i", 0.3164, 0, 0.0579], ["Ga", "4i", 0.1307, 0, 0.5406], ["Ga", "4i", 0.4233, 0, 0.66], ["Ga", "8j", 0.1335, 0.2219, 0.0122]], "relaxed_in": "r²SCAN", "starting_structure": "a calculated one from the Alexandria database"}, "ground_state": {"method": "r²SCAN", "program": "dft", "energy_above_hull_meV_per_atom": 102, "magnetic_order": "antiferromagnetic"}, "notes_on_the_results": {"notes": ["The parameters are for atoms at rest. Velocities are for the γ ray of 73 keV. The splitting has the sign of eQVzz, for the ground level's tabulated quadrupole moment Q of +751 mb (Stone, IAEA, INDC(NDS)-0833, 2021).", "At Ir the calculation gives a contact hyperfine field of size 8.4 T.", "By Löwdin's projections in the DFT code, Ir's d orbitals hold 8.09 electrons, and dxy + dx²−y² − (dxz + dyz)/2 − dz² is −0.08, with z along the axis of Vzz. These counts move charge from anions to cations, so they compare only between sites with like neighbours, and to about 0.03 electron. A positive imbalance makes Vzz more positive, but uneven p orbitals, which aren't counted, often outweigh it.", "The isomer shift is against Ir metal, from the density at the nucleus by a straight line that is fitted to the measured shifts of 7 sites. So few sites make the known error itself unsure, and five of them are complex ions, which we calculated in salts of our own choice."]}, "run_times": {"this_property": ["r²SCAN single point with electric field gradients (22 atoms, 486 k-points, spin-polarised): 82 s on 16 vCPUs (Intel Xeon).", "r²SCAN single point with electric field gradients on a coarser k-mesh as a check (22 atoms, 245 k-points, spin-polarised): 93 s on 16 vCPUs (Intel Xeon).", "r²SCAN single point (22 atoms, 245 k-points, spin-polarised): 1.7 min on 16 vCPUs (AMD EPYC).", "Together these used 73 vCPU-minutes."]}}